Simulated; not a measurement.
{"formula": "Cs2TlCu2Cl7", "space_group": "I4/mmm", "property": "magnetic ground state among collinear orders", "method": {"name": "r²SCAN+rVV10", "program": "dft", "known_error": "On oxides and halides that come out as metals without a U in our tests, it told rightly whether a magnet has a net moment or is an antiferromagnet in 25 of 44, and gave moments to 32 of 38 that have no magnetic order. Its competing phases and elements may have used any of our builds. Put on one zero, their energies agreed within 0.13 meV per atom in nine of ten, but about one magnetic run in fifty ended in another state."}, "notes": ["The moments are spins alone, and a site's is that within a sphere whose radius is about 0.4 of its atom's shortest bond.", "A label such as Cl2 counts that element's sites, in the structure's order.", "The values with spin–orbit coupling rest on a further run, with no atom moved and the spins started along c. All the others leave it out.", "r²SCAN binds monovalent Cu in halides too weakly against divalent Cu and the metal, by 0.3 to 0.5 eV for each Cu atom in our tests against measurement. So it makes the real CuCl, CuBr and CuI unstable, and halides with less Cu too stable.", "Without a U, r²SCAN+rVV10 can turn an insulating oxide or halide with moments into a metal.", "r²SCAN+rVV10 can give a metal moments that are too large, or that the real one lacks, and can choose the wrong order."], "caution": "Some of these results are doubtful; see the notes after them.", "structure": {"cell": {"a": 4.924, "c": 25.7}, "sites": [["Cs", "4e", 0, 0, 0.1814], ["Tl", "2a", 0, 0, 0], ["Cu", "4e", 0, 0, 0.4086], ["Cl", "2b", 0, 0, 0.5], ["Cl", "4e", 0, 0, 0.317], ["Cl", "8g", 0, 0.5, 0.0882]], "relaxed_in": "r²SCAN+rVV10", "starting_structure": "a calculated one from the Alexandria database"}, "values": {"magnetic_order": "antiferromagnetic", "kind_of_order_is_decided_in_this_method": true, "net_moment_μB_per_formula_unit": 0.0, "site_moments_μB": {"Cu": [0.39, -0.39], "Cl2": [0.05, -0.05], "Cl3": [0.06, -0.06]}, "with_spin_orbit": {"sizes_of_spin_moments_μB": {"Cu": 0.47}}, "without_it_on_the_same_k_points": {"sizes_of_spin_moments_μB": {"Cu": 0.47}}, "list_of_orders": [{"order": "the ground state's order (spins opposed in all of the Cu–Cu pairs at 4.71 Å, none at 4.90 Å and all at 8.91 Å)", "energy_meV_per_magnetic_atom": -38}, {"order": "spins opposed in all of the Cu–Cu pairs at 4.71 Å, none at 4.90 Å and none at 8.91 Å", "energy_meV_per_magnetic_atom": -38}, {"order": "spins opposed in all of the Cu–Cu pairs at 4.71 Å, half at 4.90 Å and half at 8.91 Å (0.2 μB on Cu)", "energy_meV_per_magnetic_atom": -5.1}, {"order": "parallel spins (0.2 μB on Cu)", "energy_meV_per_magnetic_atom": -2.8}, {"order": "no moments", "energy_meV_per_magnetic_atom": 0}]}, "ground_state": {"method": "r²SCAN+rVV10", "program": "dft", "energy_above_hull_meV_per_atom": 32}, "notes_on_the_results": {"notes": ["By their coarse meshes of k-points, the list's energies can be several meV off.", "Spins are opposed in all of the Cu–Cu pairs at 4.70 Å and in none at 4.92 Å. The spins form alternating (001) layers, 4.7 to 8.2 Å apart. The pairs that Cl bridges at over 140° are Cu–Cl–Cu at 4.70 Å (180°), all opposed; and Cu–Cl–Cu at 4.92 Å (176°), all parallel.", "This is the lowest state found from ten collinear starts. The list's distances and energies, per Cu, are from rougher runs with fewer k-points, on the structure relaxed from parallel spins. With the two compared states relaxed and with the full k-points, this state lies 9.1 meV per Cu below the state without moments. The list leaves out further states, from −2.7 up."]}}